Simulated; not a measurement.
{"formula": "Cu(ClO4)2·8H2O", "space_group": "P2_1/c", "property": "relaxed structure and formation energy", "method": {"name": "r²SCAN+rVV10", "program": "dft", "known_error": "On molecular and organic crystals with hydrogen in our tests, none with a Hubbard U, it put 14 formation energies 0.1 eV per atom below their measured enthalpies, and made volumes 5% too small, on average. Its competing phases and elements may have used any of our builds. Put on one zero, their energies agreed within 0.13 meV per atom in nine of ten, but about one magnetic run in fifty ended in another state."}, "notes": ["DFT took every step of the relaxation. No distortion of lower symmetry was looked for, except any that an order of spins or orbitals brings, so the crystal may be unstable against one.", "The hull is built from a list of measured and predicted phases of these elements, in the same method. Most of those were relaxed by a learned potential and then loosely by DFT, which in a few left the potential's cell as it was.", "In our tests the cohesive energies of 22 transition metals missed by 0.4 eV per atom on average, and a compound carries its elements' errors in proportion.", "The formation energy leaves out zero-point energy, which matters with so much hydrogen.", "The cohesive energy is relative to free atoms, and not to free molecules.", "A label such as H1 counts that element's sites, in the structure's order.", "The formation energy is relative to fcc Cu, H₂ molecules, Cl₂ molecules and O₂ molecules.", "A real form can lie above another if it is made at high pressure or temperature. DFT can also misrank two forms, as r²SCAN puts rutile above anatase, and hcp Co above bcc.", "Without a U, the gap in r²SCAN+rVV10 of a compound with moments on an open d shell can be several times too narrow.", "r²SCAN+rVV10 can choose the wrong magnetic order, or give one to a crystal that really has none."], "caution": "Some of these results are doubtful; see the notes after them.", "structure": {"cell": {"a": 6.28, "b": 12.397, "c": 9.1, "beta": 111.68}, "sites": [["Cu", "2a", 0, 0, 0], ["H", "4e", -0.0064, 0.1792, 0.8707], ["H", "4e", 0.0887, 0.594, 0.768], ["H", "4e", 0.1213, 0.1439, 0.2766], ["H", "4e", 0.3242, 0.1207, 0.2216], ["H", "4e", 0.407, 0.5828, 0.6298], ["H", "4e", 0.338, 0.5683, 0.4436], ["H", "4e", 0.3419, 0.0848, 0.6219], ["H", "4e", 0.3457, 0.1963, 0.6963], ["Cl", "4e", 0.2339, 0.6408, 0.0792], ["O", "4e", 0.0177, 0.106, 0.8402], ["O", "4e", 0.009, 0.6774, 0.0717], ["O", "4e", 0.1633, 0.1408, 0.1842], ["O", "4e", 0.2044, 0.5481, 0.9752], ["O", "4e", 0.3135, 0.5395, 0.5351], ["O", "4e", 0.4409, 0.1344, 0.6991], ["O", "4e", 0.3663, 0.6066, 0.2402], ["O", "4e", 0.3483, 0.7259, 0.0322]], "relaxed_in": "r²SCAN+rVV10", "before_relaxation": {"source": "a measured one from the Crystallography Open Database", "space_group": "P2_1/c", "cell": {"a": 6.291, "b": 12.404, "c": 9.218, "beta": 106.15}, "sites": [["Cu", "2a", 0, 0, 0], ["H", "4e", 0.0068, 0.1702, 0.8592], ["H", "4e", 0.039, 0.5979, 0.7517], ["H", "4e", 0.1137, 0.1247, 0.2397], ["H", "4e", 0.3034, 0.0999, 0.2118], ["H", "4e", 0.3109, 0.6271, 0.5256], ["H", "4e", 0.3132, 0.5626, 0.4151], ["H", "4e", 0.3681, 0.0872, 0.6584], ["H", "4e", 0.4011, 0.1931, 0.7053], ["Cl", "4e", 0.2555, 0.6391, 0.0912], ["O", "4e", 0.0318, 0.1091, 0.8354], ["O", "4e", 0.043, 0.6784, 0.1103], ["O", "4e", 0.1744, 0.1157, 0.1737], ["O", "4e", 0.2196, 0.5765, 0.9525], ["O", "4e", 0.2837, 0.5651, 0.4959], ["O", "4e", 0.3586, 0.1512, 0.633], ["O", "4e", 0.3684, 0.5703, 0.2208], ["O", "4e", 0.4005, 0.7323, 0.0861]]}}, "values": {"formation_energy_eV_per_atom": -0.771, "energy_above_hull_meV_per_atom": 46, "cohesive_energy_eV_per_atom": 3.33, "band_gap_eV": 1.59, "gap_is_direct": false, "least_direct_gap_eV": 1.61, "density_g_per_cm3": 2.05, "volume_Å3_per_atom": 9.4, "magnetic_order": "ferromagnetic", "kind_of_order_is_decided_in_this_method": false, "net_moment_μB_per_formula_unit": 1.0, "dimensions_of_bonding": 0, "is_polar": false, "nearest_neighbours_Å": {"H–O": 0.97, "Cl–O": 1.43, "Cu–O": 1.94}, "neighbours": {"Cu": "6 O (2 at 1.94, 2 at 1.99 and 2 at 2.37 Å) [CuO₆ octahedron, uneven bonds, angles 85 to 95°]", "H1, H2, H3, H4 and H6": "1 O at 0.97 to 0.98 Å, facing 1 O at 1.84 to 1.98 Å (O–H···O 161 to 171°)", "H5": "1 O at 1.00 Å, facing 1 O at 1.63 Å (O–H···O 170°)", "H7": "1 O at 0.97 Å, facing 1 O at 2.10 Å (O–H···O 165°)", "H8": "1 O at 0.97 Å, facing 1 O at 2.30 Å (O–H···O 171°)", "Cl": "4 O (1 at 1.43, 1 at 1.45 and 2 at 1.46 Å)", "O1 and O5": "2 H at 0.97 to 1.00 Å (108° apart) and 1 Cu at 1.94 to 1.99 Å", "O2, O4, O7 and O8": "1 Cl at 1.43 to 1.46 Å", "O3": "2 H at 0.97 Å (107° apart) and 1 Cu at 2.37 Å", "O6": "2 H at 0.97 Å (105° apart)"}, "lowest_mixture_of_other_formulas": [{"formula": "H2O", "space_group": "R-3", "share_of_atoms": 0.514, "formation_energy_eV_per_atom": -1.067, "structure_is_from": "the Materials Project"}, {"formula": "CuCl2·2H2O", "space_group": "Pmna", "share_of_atoms": 0.257, "formation_energy_eV_per_atom": -0.98, "structure_is_from": "the Materials Project"}, {"formula": "O2", "space_group": "C2/m", "share_of_atoms": 0.229, "formation_energy_eV_per_atom": -0.068, "structure_is_from": "the Materials Project"}], "energy_above_that_mixture_meV_per_atom": 46}, "measured": ["The calculation began from the structure of COD 2203275 (Li et al., Acta Crystallographica E, 2004, doi:10.1107/S1600536804002168).", "Measured: volume 9.87 Å³/atom (273 K, diffraction)."], "notes_on_the_results": {"notes": ["Another state ties with parallel spins, which are shown by convention.", "The lowest orders that were compared lie within 1 meV per magnetic atom of each other, so in this method the crystal would order only below about 10 K, if at all, unless other pairs of spins couple more strongly.", "The crystal's relaxation moved far from the starting structure.", "The strongest bonds, judged by their lengths, form separate CuO₆H₁₂, ClO₄ and H₂O groups, and the shortest contact between those is H–O at 1.63 Å. Between atoms other than H it is O–O at 2.62 Å.", "Started from a learned potential's guess instead, DFT ends with 64 of the 70 atoms over 0.15 Å from the places that are given, by up to 2.23 Å for O, in a cell that is strained by up to 21%. That is 224 meV higher for all 70 atoms together, though on another k-mesh.", "Another structure of this formula, a measured one (COD 2203275) in space group P2_1/c too but with its atoms arranged differently, lies 11 meV per atom below the crystal. That structure has a formation energy of −0.781 eV per atom and 9.2 Å³ per atom, and is listed with 70 atoms in its primitive cell. On its own mesh of k-points, that structure's gap is 1.9 eV in r²SCAN+rVV10 (a full calculation may find another magnetic order, and a gap that differs by about 1 eV).", "The magnetic order is undecided, since the lowest states are too close to rank with confidence.", "The band gap is indirect, from the zone-boundary point k = (0.5, 0, 0) to the zone-boundary point k = (0, 0, 0.5). Both edges of the gap belong to the minority spin. The least direct gap within one spin lies at Γ. Here k is in the reciprocal axes of the conventional cell."]}, "run_times": {"relaxation_and_ground_state": ["The learned potential PET-MAD, first guess at the structure, which DFT may not use (70 atoms): 79 s on 4 vCPUs (AMD EPYC).", "r²SCAN+rVV10 single point, 28 runs: from 9 s (70 atoms, 12 k-points, light settings) to 54 s (140 atoms, 20 k-points, spin-polarised, light settings) on 16 vCPUs (Intel Xeon), summing to 12 min.", "r²SCAN+rVV10 relaxation, 11 runs (spin-polarised): from 19 s (70 atoms, 12 k-points, 2 steps) to 5.5 min (140 atoms, 12 k-points, 19 steps) on 16 vCPUs (Intel Xeon), summing to 17 min.", "r²SCAN+rVV10 single point with band energies, 2 runs (70 atoms, 72 k-points, spin-polarised): 76 s (bands at 69 k-points) and 1.7 min (bands at 33 k-points) on 16 vCPUs (Intel Xeon).", "Together these used 8.5 vCPU-hours."]}}